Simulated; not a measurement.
{"material": "Pt(001) on ZrO₂(001) (tetragonal zirconia structure)", "family": "metal films on oxides and halides", "design": {"metal": "Pt(001)", "substrate": "t-ZrO2(001)"}, "interface": "Pt(001) on ZrO₂(001) (tetragonal zirconia structure)", "metal_structure": "fcc", "model": "A clean film on a clean face, at 0 K. It is strained to a common cell with at least six of its atoms to a layer, and never to a smaller one or a multiple of that, even where the two lattices match, so it usually meets the face at many different sites. The work of adhesion is the work to part them, or twice the metal's surface energy if that is less. The contact angle follows from it by the Young–Dupré equation.", "method": "r²SCAN+rVV10 with PAW at 450 eV, in the DFT code. The learned potential PET-MAD searched for the face's reconstruction and the film's placing, and DFT relaxed the lowest that it found, with the ceramic's lower half held and the film's outer layers rigid. There is no dipole correction. Each material's crystal and surface energy, and an insulator's band edges, were calculated once beforehand, and aren't among this design's timed runs.", "check_against_measurements": {"summary": "The work of adhesion was compared with published wetting, mostly read at second hand (Harding 1970, Ogino 1973, Li 1992, Gladkikh 2015, and others). Nearly all is of liquid drops, whose works were divided by 0.78, the median ratio of the liquids' measured tensions to the calculated surface energies. On 46 pairs, changes were 0.73 J/m² off, against 0.84 for predicting none, but changes of substrate alone were no better than predicting none, and Fe, Co and Ni on silica came out about 1 J/m² too low. So the least change is supported only for a change of metal. A single contact angle, fitted to all pairs, does better, at 0.60. Pairs that reacted in the laboratory were left out, though some are allowed here, such as Ti on MgO. The angle was not scored, and the height and the barrier are unchecked. Three pairs that were found later, on Y₂O₃ and BaTiO₃, were missed by 0.4 to 0.6 J/m², and leave those figures nearly as they are. Only 16 of the listed crystals were compared, so the rest are unchecked, as are films of Sb, Bi and compounds.", "properties": {"work of adhesion": {"bar": "missed, with an error in a change of 0.73 J/m² where at most 0.45 was allowed, and 73% of signs right where 80% were needed", "least_change_taken_as_resolved": "0.8 J/m²"}}, "failed": {"a work of adhesion's change between two substrates": "an error in a change of 0.68 J/m², against a bar of 0.45 and 0.60 for predicting no change"}}, "work_of_adhesion_J_per_m2": 1.32, "work_to_part_J_per_m2": 1.32, "work_to_part_before_sides_relax_J_per_m2": 1.84, "work_to_part_by_PET_MAD_J_per_m2": 0.83, "contact_angle_degrees": 118, "metal_surface_energy_J_per_m2": 2.5, "ceramic_surface_energy_mean_of_both_faces_J_per_m2": 1.67, "first_layer_above_highest_ceramic_atom_angstrom": 1.81, "first_layer_to_nearest_ceramic_atom": {"Pt–O": {"least_angstrom": 2.04, "mean_angstrom": 2.41}, "Pt–Zr": {"least_angstrom": 2.85, "mean_angstrom": 3.07}}, "in_the_top_angstrom_of_a_cell_of_the_bare_face": "1 O and 1 Zr", "area_angstrom2": 64.6, "film_principal_strains": [0.0234, 0.0234], "angle_as_laid_between_film_shortest_in_plane_bond_and_face_shortest_repeat_degrees": 18.4, "k_mesh": [3, 3, 1], "electron_barrier_with_HSE06_edges_eV": 2.0, "ceramic_HSE06_gap_on_its_mesh_eV": 5.71, "barrier_range_over_the_middle_atoms_eV": 0.29, "barrier_definition": "The bulk's HSE06 conduction edge, lined up on the electrostatic potential at the slab's middle atoms, less the slab's r²SCAN+rVV10 Fermi level. The range is the span of those atoms' line-ups. That span is between single sites of a thin, relaxed slab, and isn't the mean's error. In 173 test designs the innermost atoms alone moved the mean by at most about 0.25 eV.", "bulk_HSE06_and_r2SCAN_edges_seconds_on_16_CPUs": 43, "structure_relaxed_by_PET_MAD": {"cell_angstrom": [[3.593, 7.187, 0.0], [-7.187, 3.593, 0.0], [0.0, 0.0, 28.473]], "elements": ["O", "O", "O", "O", "O", "Zr", "Zr", "Zr", "Zr", "Zr", "O", "O", "O", "O", "O", "O", "O", "O", "O", "O", "Zr", "Zr", "Zr", "Zr", "Zr", "O", "O", "O", "O", "O", "O", "O", "O", "O", "O", "Zr", "Zr", "Zr", "Zr", "Zr", "O", "O", "O", "O", "O", "O", "O", "O", "O", "O", "Zr", "Zr", "Zr", "Zr", "Zr", "O", "O", "O", "O", "O", "Pt", "Pt", "Pt", "Pt", "Pt", "Pt", "Pt", "Pt", "Pt", "Pt", "Pt", "Pt", "Pt", "Pt", "Pt", "Pt", "Pt", "Pt", "Pt", "Pt", "Pt", "Pt", "Pt", "Pt", "Pt", "Pt", "Pt", "Pt", "Pt", "Pt", "Pt", "Pt"], "positions_angstrom": [[-1.832, 3.592, 5.5], [-1.832, 7.185, 5.5], [-5.426, 3.592, 5.5], [1.761, 3.592, 5.5], [1.761, 7.185, 5.5], [-3.631, 3.592, 6.444], [-3.631, 7.185, 6.444], [3.556, 7.185, 6.444], [-0.037, 3.592, 6.444], [-0.037, 7.185, 6.444], [-3.624, 5.389, 7.387], [-3.624, 8.982, 7.387], [-0.031, 1.795, 7.387], [-0.031, 5.389, 7.387], [-0.031, 8.982, 7.387], [-1.818, 3.592, 8.101], [-1.818, 7.186, 8.101], [-5.412, 3.592, 8.101], [1.775, 3.592, 8.101], [1.775, 7.186, 8.101], [-1.796, 5.389, 9.085], [-1.796, 8.983, 9.085], [-5.389, 5.389, 9.085], [1.798, 5.389, 9.085], [-1.796, 1.796, 9.085], [-3.594, 5.39, 10.118], [-3.594, 8.984, 10.118], [-0.0, 1.797, 10.118], [-0.0, 5.39, 10.118], [-3.594, 1.797, 10.118], [-1.796, 3.591, 10.715], [-1.804, 7.182, 10.775], [-5.384, 3.588, 10.731], [1.788, 3.588, 10.75], [1.8, 7.178, 10.793], [-3.57, 3.558, 11.716], [-3.616, 7.168, 11.732], [-3.556, 10.749, 11.721], [-0.023, 3.578, 11.724], [-0.003, 7.139, 11.745], [-3.602, 5.363, 12.732], [-3.613, 8.963, 12.755], [-0.062, 1.776, 12.734], [-0.021, 5.355, 12.744], [-0.049, 8.947, 12.732], [-1.854, 3.562, 13.346], [-1.774, 7.143, 13.476], [-5.46, 3.589, 13.366], [1.824, 3.578, 13.406], [1.671, 7.148, 13.54], [-1.854, 5.335, 14.367], [-1.79, 8.977, 14.332], [-5.438, 5.378, 14.3], [1.771, 5.342, 14.45], [-1.846, 1.791, 14.372], [-3.675, 5.455, 15.285], [-3.552, 9.1, 15.321], [-0.035, 1.803, 15.269], [-0.063, 4.776, 15.194], [-0.027, 9.539, 15.199], [0.374, 10.233, 17.083], [1.145, 7.589, 17.203], [-3.336, 11.95, 17.178], [-2.462, 9.348, 17.112], [-1.594, 6.834, 17.163], [2.814, 11.482, 17.05], [-5.289, 8.602, 17.337], [-0.801, 13.172, 17.13], [1.063, 12.029, 19.019], [2.046, 9.48, 19.077], [-2.472, 13.868, 19.074], [-1.602, 11.196, 19.061], [-0.738, 8.582, 19.076], [0.136, 5.868, 19.156], [-4.273, 10.372, 19.137], [-3.41, 7.591, 19.12], [0.185, 10.322, 21.01], [1.084, 7.627, 21.01], [-3.408, 12.119, 21.01], [-2.51, 9.424, 21.01], [-1.612, 6.729, 21.01], [2.88, 11.221, 21.01], [-5.205, 8.526, 21.01], [-0.713, 13.018, 21.01], [1.084, 12.119, 22.973], [1.982, 9.424, 22.973], [-2.51, 13.916, 22.973], [-1.612, 11.221, 22.973], [-0.713, 8.526, 22.973], [0.185, 5.831, 22.973], [-4.307, 10.322, 22.973], [-3.408, 7.627, 22.973]]}, "structure_relaxed_by_DFT": {"cell_angstrom": [[3.593, 7.187, 0.0], [-7.187, 3.593, 0.0], [0.0, 0.0, 28.473]], "elements": ["O", "O", "O", "O", "O", "Zr", "Zr", "Zr", "Zr", "Zr", "O", "O", "O", "O", "O", "O", "O", "O", "O", "O", "Zr", "Zr", "Zr", "Zr", "Zr", "O", "O", "O", "O", "O", "O", "O", "O", "O", "O", "Zr", "Zr", "Zr", "Zr", "Zr", "O", "O", "O", "O", "O", "O", "O", "O", "O", "O", "Zr", "Zr", "Zr", "Zr", "Zr", "O", "O", "O", "O", "O", "Pt", "Pt", "Pt", "Pt", "Pt", "Pt", "Pt", "Pt", "Pt", "Pt", "Pt", "Pt", "Pt", "Pt", "Pt", "Pt", "Pt", "Pt", "Pt", "Pt", "Pt", "Pt", "Pt", "Pt", "Pt", "Pt", "Pt", "Pt", "Pt", "Pt", "Pt", "Pt"], "positions_angstrom": [[-1.832, 3.592, 5.5], [-1.832, 7.185, 5.5], [-5.426, 3.592, 5.5], [1.761, 3.592, 5.5], [1.761, 7.185, 5.5], [-3.631, 3.592, 6.444], [-3.631, 7.185, 6.444], [3.556, 7.185, 6.444], [-0.037, 3.592, 6.444], [-0.037, 7.185, 6.444], [-3.624, 5.389, 7.387], [-3.624, 8.982, 7.387], [-0.031, 1.795, 7.387], [-0.031, 5.389, 7.387], [-0.031, 8.982, 7.387], [-1.818, 3.592, 8.101], [-1.818, 7.186, 8.101], [-5.412, 3.592, 8.101], [1.775, 3.592, 8.101], [1.775, 7.186, 8.101], [-1.796, 5.389, 9.085], [-1.796, 8.983, 9.085], [-5.389, 5.389, 9.085], [1.798, 5.389, 9.085], [-1.796, 1.796, 9.085], [-3.594, 5.39, 10.118], [-3.594, 8.984, 10.118], [0.0, 1.797, 10.118], [0.0, 5.39, 10.118], [-3.594, 1.797, 10.118], [-1.798, 3.598, 10.694], [-1.804, 7.188, 10.735], [-5.386, 3.594, 10.705], [1.786, 3.597, 10.727], [1.799, 7.184, 10.747], [-3.577, 3.595, 11.723], [-3.614, 7.202, 11.729], [-3.562, 10.784, 11.717], [-0.027, 3.614, 11.725], [-0.003, 7.176, 11.725], [-3.605, 5.396, 12.704], [-3.594, 8.996, 12.727], [-0.047, 1.811, 12.703], [-0.034, 5.395, 12.726], [-0.04, 8.971, 12.706], [-1.854, 3.592, 13.318], [-1.794, 7.178, 13.434], [-5.458, 3.62, 13.336], [1.839, 3.62, 13.384], [1.691, 7.176, 13.472], [-1.835, 5.376, 14.351], [-1.82, 9.003, 14.313], [-5.445, 5.413, 14.277], [1.748, 5.384, 14.433], [-1.876, 1.808, 14.338], [-3.678, 5.372, 15.234], [-3.58, 9.121, 15.283], [-0.048, 1.803, 15.22], [-0.067, 4.737, 15.138], [-0.048, 9.585, 15.134], [0.384, 10.194, 17.041], [1.159, 7.553, 17.09], [-3.335, 11.945, 17.13], [-2.392, 9.363, 17.077], [-1.555, 6.815, 17.06], [2.818, 11.421, 17.021], [-5.273, 8.57, 17.246], [-0.779, 13.173, 17.073], [1.064, 12.074, 18.959], [2.063, 9.456, 19.001], [-2.495, 13.881, 19.005], [-1.554, 11.192, 18.991], [-0.67, 8.545, 19.012], [0.15, 5.842, 19.061], [-4.244, 10.324, 19.054], [-3.383, 7.608, 19.033], [0.208, 10.313, 20.886], [1.107, 7.618, 20.886], [-3.385, 12.11, 20.886], [-2.487, 9.415, 20.886], [-1.589, 6.72, 20.886], [2.903, 11.212, 20.886], [-5.182, 8.516, 20.886], [-0.69, 13.008, 20.886], [1.107, 12.11, 22.849], [2.005, 9.415, 22.849], [-2.487, 13.907, 22.849], [-1.588, 11.212, 22.849], [-0.69, 8.517, 22.849], [0.208, 5.822, 22.849], [-4.284, 10.313, 22.849], [-3.385, 7.618, 22.849]]}, "run_times": ["search of a film's placings with PET-MAD (92 atoms): 85 s on 16 vCPUs (AMD EPYC).", "r²SCAN+rVV10 relaxation of a slab, 5 runs (32 to 92 atoms): 26 to 308 s each on 16 vCPUs (AMD EPYC, Intel Xeon).", "r²SCAN+rVV10 levels of a slab (92 atoms): 64 s on 16 vCPUs (Intel Xeon)."]}